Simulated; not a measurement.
{"step": "SiH3Br* → SiH3* + Br*", "face": "Mo₃Si(110)", "about": "Part of a network of reactions for the thermal atomic layer deposition of Mo3Si on itself. The slab was cut from the crystal at rev-vdW-DF2's lattice (a = 4.891 Å), and is 6.7 Å thick, with its lowest 44% of atoms held and Si outermost. In rev-vdW-DF2 it had the lowest surface energy of 15 endings of 5 low-index faces that aren't polar, each in its smallest cell, at chemical potentials midway between those of the film's equilibria with its two neighbouring solids. In rev-vdW-DF2's tests of this slab with Cl, CO and an adatom, a finer k-mesh than the energies' moved an energy of adsorption by up to 0.008 eV (0.5%), a wider cell (where the site was the same) by 0.005 eV (0.3%), and more held layers by 0.05 eV (3.1%), where the percentages are of those energies' mean size.", "method": "Plane-wave PAW DFT in our DFT code. rev-vdW-DF2 made the structures and vibrations, from starts that learned potentials proposed, and r²SCAN+rVV10, optB88-vdW and RPBE are single points on those structures. optB88-vdW is close kin to rev-vdW-DF2, so their agreement shows little, and RPBE has no dispersion, so it binds large fragments too weakly. A star marks what is adsorbed. Each fragment is alone in its cell on a clean face, where a film that grows is crowded and rough. Energies are electronic, with no zero-point energy unless they say so. The slab is Mo48Si24, with its lowest 32 atoms held, in a cell of 1.35 nm² by 22.5 Å, with a dipole correction. Its k-mesh is 2×2 shifted for structures and 3×3 shifted for energies, which are extrapolated from a Gaussian smearing of 0.2 eV. Each energy had a search for lower electronic states. rev-vdW-DF2's also tested for a magnet, and the other methods have spin only where it found one. Wavenumbers are with the slab held still, so by the reduced mass the stretch of a bond to one of its atoms is too low, by up to about half where that atom is much the lighter. Reactants and products are each at their lowest found, and apart, from runs that aren't among those timed here. For a metal complex that any cycle doses, a whole silane, H2, O2, O3 and N2O, that is only among the forms in which it lands from the gas. Free molecules and solids were relaxed in rev-vdW-DF2 too, in cells and meshes of their own, and each method has one cutoff for them and the slab. Atoms count as bonded within 1.22 times the sum of their covalent radii plus 0.1 Å, and hollows of different stacking aren't told apart.", "search": "The learned potential PET-MAD began 18 scans and 40 guesses with the bonds half made, and refined the lowest, which it also tried at 24 other places. Another learned potential climbed from 32 copies of the lowest tops. DFT tried 1 of the lowest paths, and a lower one may exist. Moves between sites and conformers are taken to be faster than the step. One calculator jumped between all these structures, which is the likely cause of any warning on its trajectory's energy.", "known_errors": ["Against 15 barriers of small molecules on Ru, Rh, Ir and NiAl, derived from measurements (three are those of functionals that match molecular beams, one of them RPBE), the mean absolute error was 0.41 eV (46% of the mean size) in rev-vdW-DF2, 0.50 (55%) in r²SCAN+rVV10, 0.35 (39%) in optB88-vdW and 0.16 (18%) in RPBE. On average rev-vdW-DF2 put the 7 from the gas 0.56 eV (77%) too low, the 5 splittings on the surface 0.29 eV (31%) too low and the 3 recombinations 0.28 eV (22%) too high. In rev-vdW-DF2, 29 differences between them of over 0.2 eV (0.87 on average) were 58% off, and 86% had the right sign. So rev-vdW-DF2 missed our pass mark (0.2 eV and 25%, with differences under 50% off and 85% right in sign). RPBE met it. Trends between faces are barely tested. No measured case had a halogen, a precursor or a large ligand, or was on Mo or a silicide.", "A random 162 steps were searched again on PET-MAD alone, about three times as hard and from another seed. In rev-vdW-DF2 its top was over 0.1 eV lower (about 14% of a typical barrier) in 24, and that much higher in 11. Only 10 of the lower ones were converged saddles that lead to the products, and those were at most 0.5 eV lower.", "As a test of the program alone, VASP made r²SCAN+rVV10 single points on the same structures for 1099 steps of smaller fragments without spin. Its barriers differed from our DFT code's by a mean 0.004 eV (0.6% of their mean size), and by at most 0.03."], "outcome": "The top is a saddle that was converged on DFT's forces, with a negative curvature along its mode. DFT relaxations from its two sides gave the structures before and after it. Those could stop at 0.05 eV/Å, so either may be a shelf and no true minimum.", "top_above_the_reactants_eV": {"rev-vdW-DF2": 0.13, "r²SCAN+rVV10": 0.13, "optB88-vdW": 0.14, "RPBE": 0.19, "range": "0.06 eV, 41% of their mean size (0.01 eV without RPBE)"}, "top_above_the_free_molecule_eV": {"rev-vdW-DF2": -1.51, "r²SCAN+rVV10": -1.62, "optB88-vdW": -1.35, "RPBE": -0.73, "range": "0.89 eV, 68% of their mean size (0.27 eV without RPBE)", "signs": "agree"}, "reaction_energy_eV": {"rev-vdW-DF2": -0.06, "r²SCAN+rVV10": -0.07, "optB88-vdW": -0.03, "RPBE": 0.08, "range": "0.15 eV, of values near zero (0.04 eV without RPBE)", "signs": "differ, but only by RPBE's"}, "rates": {"about": "By transition-state theory, at kT/h over the highest in free energy of the top and the two sides, with no tunnelling, diffusion or count of equivalent paths. Where two fragments meet, a constant is per site, and is to be multiplied by both coverages. The adsorbate's atoms vibrate harmonically on a rigid slab, with imaginary modes and those under 50 cm⁻¹ raised to that, which understates the entropy of what is loosely bound.", "°C": [200, 300, 400], "forward": {"rev-vdW-DF2_zero_point_change_to_the_top_eV": -0.02, "rev-vdW-DF2_prefactor_over_the_top_at_300_°C_per_s": "2.3e+12", "log10_rate_constant_per_s": {"rev-vdW-DF2": [11.2, 11.5, 11.6], "r²SCAN+rVV10": [11.2, 11.4, 11.6], "optB88-vdW": [11.1, 11.3, 11.5], "RPBE": [10.5, 10.9, 11.1], "range": [0.7, 0.6, 0.5], "range_without_RPBE": [0.1, 0.2, 0.1]}}, "backward": {"rev-vdW-DF2_zero_point_change_to_the_top_eV": 0.01, "rev-vdW-DF2_prefactor_over_the_top_at_300_°C_per_s": "1.4e+12", "log10_rate_constant_per_s": {"rev-vdW-DF2": [10.0, 10.4, 10.6], "r²SCAN+rVV10": [9.9, 10.3, 10.6], "optB88-vdW": [10.2, 10.5, 10.8], "RPBE": [10.8, 11.0, 11.2], "range": [0.9, 0.7, 0.6], "range_without_RPBE": [0.3, 0.2, 0.2]}}, "from_the_gas": {"about": "Of an ideal gas that is trapped at every collision, and then either leaves or takes this step, on 15 sites a nm².", "collisions_per_site_and_s_at_10_Pa": [7700.0, 7000.0, 6400.0], "log10_chance_per_collision": {"rev-vdW-DF2": [0.0, 0.0, 0.0], "r²SCAN+rVV10": [0.0, 0.0, 0.0], "optB88-vdW": [0.0, 0.0, 0.0], "RPBE": [0.0, 0.0, 0.0], "range": [0.0, 0.0, 0.0], "range_without_RPBE": [0.0, 0.0, 0.0]}}}, "in_rev-vdW-DF2": {"apart": {"SiH3Br*": "Si to 2 Mo and 2 Si; H to 1 Mo (×2)", "Br*": "Br to 1 Mo and 1 Si", "SiH3*": "Si to 2 Mo and 2 Si; H to 1 Mo (×2)"}, "along_the_path": {"before": {"eV_against_the_top_on_the_structures_mesh": -0.12, "parting_Si1–Br5_Å": 2.33, "bonded": "Si to 2 Mo and 2 Si; H to 1 Mo (×2)"}, "top": {"eV_against_the_top_on_the_structures_mesh": 0.0, "parting_Si1–Br5_Å": 2.8, "bonded": "Si to 2 Mo and 2 Si; H to 1 Mo (×2); Br to 1 Si"}, "after": {"eV_against_the_top_on_the_structures_mesh": -0.22, "parting_Si1–Br5_Å": 3.61, "bonded": "Si to 2 Mo and 2 Si; H to 1 Mo (×2); Br to 1 Mo and 1 Si"}}, "at_the_top": {"bonds_to_the_slab_Å": {"Si1–Si(s)": [2.47, 2.78], "Si1–Mo(s)": [2.52, 2.53], "H2–Mo(s)": [1.83], "H4–Mo(s)": [1.81], "Br5–Si(s)": [2.47]}, "own_bonds_Å": {"Si1–H2": 1.7, "Si1–H3": 1.48, "Si1–H4": 1.72, "Si1–Br5": 2.8}, "bader_charge_e": -0.67, "bader_charges_e": {"Si1": 1.49, "H2": -0.51, "H3": -0.6, "H4": -0.49, "Br5": -0.56}, "work_function_eV": {"clean": 4.7, "with_it": 4.75}, "d_band_centre_of_the_bonded_atoms_when_clean_eV": -0.28, "largest_move_of_a_slab_atom_Å": 0.15, "wavenumbers_cm-1": "51i 45 109 159 201 326 545 568 588 661 1052 1120 1508 1560 2192", "structure_Å": "Si1 0.00 0.00 1.50; H2 0.75 -1.52 1.36; H3 -0.48 -0.11 2.90; H4 -0.32 1.69 1.34; Br5 2.51 0.75 2.49; Mo(s) 0.62 -1.45 -0.47; Mo(s) -0.19 1.58 -0.46; Si(s) -1.85 -0.63 -0.01; Si(s) 2.24 0.74 0.03"}}, "doubts": ["Some of these results are doubtful; see the notes after them."], "notes_on_the_results": {"doubts": ["On PET-MAD the molecule broke as it landed in 5 of 40 tries, so it probably also has a faster way to split than this one."]}, "run_times": ["a search for a fragment's poses with the learned potential PET-MAD (77 atoms): 320 s on 16 vCPUs (AMD EPYC).", "a search for a step's saddles with the learned potential PET-MAD (77 atoms): 512 s on 16 vCPUs (AMD EPYC).", "rev-vdW-DF2 search for a saddle and its ends in our DFT code, with the learned potential PET-MAD choosing the steps (77 atoms): 415 s on 16 vCPUs (AMD EPYC).", "rev-vdW-DF2 relaxation of a slab in our DFT code (72 atoms): 31 s on 16 vCPUs (AMD EPYC).", "rev-vdW-DF2 single point on a slab in our DFT code, with a search for lower electronic states, 3 runs (72 to 77 atoms): 19 to 345 s each on 16 vCPUs (AMD EPYC).", "r²SCAN+rVV10 single point on a slab in our DFT code, with a search for lower electronic states, 2 runs (72 to 77 atoms): 95 to 174 s each on 16 vCPUs (AMD EPYC).", "optB88-vdW single point on a slab in our DFT code, with a search for lower electronic states, 2 runs (72 to 77 atoms): 30 to 65 s each on 16 vCPUs (AMD EPYC).", "RPBE single point on a slab in our DFT code, with a search for lower electronic states, 2 runs (72 to 77 atoms): 29 to 39 s each on 16 vCPUs (AMD EPYC).", "searches for saddles and their ends with a learned potential, and not DFT (77 atoms): 10 s on one shared H100.", "rev-vdW-DF2 force constants of an adsorbate by finite differences in our DFT code (77 atoms): 501 s on 16 vCPUs (AMD EPYC)."]}